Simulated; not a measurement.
{"film": "amorphous In–Ga–Zn oxide (In:Ga:Zn = 5:1:3)", "defect": "one added H", "series": "Added H atoms in amorphous In–Ga–Zn oxide (In:Ga:Zn = 5:1:3), from site to site", "method": "Plane-wave PAW DFT in our DFT code, at the one k-point (¼, ¼, ¼) and at the film's own fixed lattice. r²SCAN found the structures, with the middle of a smooth cutoff at 330 eV in the searches and then at 540 eV. HSE06, DD-PBE0 and HISS are single points at those structures, at 510 eV. DD-PBE0 has 1/ε∞ = 0.255 of exact exchange, by the film's calculated ε∞, and HISS is a double range-separated hybrid. An even number of electrons was relaxed without spin, and then tested for a lower magnetic state in r²SCAN, but in the hybrids only at saddles with a narrow gap. \"HSE06, relaxed\" is no single point, but has each structure converged again in HSE06. At each charge DFT relaxed starting structures about the site, and for a full shell that stayed there a learned potential proposed more. The lowest form at the site was taken, which needn't be the lowest in the cell. Where hops were searched, it then settled, step by step, into any lower minimum that it reaches with its electrons kept, either over less than 0.2 eV or, if that minimum is no hop away, by a way no higher than its lowest hop. Values are for the settled form unless they say otherwise. H was searched throughout one sphere, of radius 3.5 Å about an O, so its forms lie at different places. At +1 it's a hydroxyl. At −1 it was searched as H⁻ on metal, and separately as a hydroxyl beside two electrons that metals trap within 4.2 Å of the H, and a level takes the lower of those in each method unless it says otherwise. That second search mostly began by drawing two metals together as the O between them made way. It had no learned potential, hops or settling, so how fast its form arises is unknown, and charge 0 wasn't started from it. A hop moves an O or H by over 1.5 Å to another site, or changes what an H is bonded to. It keeps any trapped electrons at every minimum and saddle on its way, and in r²SCAN has a barrier back of at least 0.15 eV. Its barrier is r²SCAN's highest saddle over the start, with no zero-point energy or correction for images. Where it has several, those within 0.1 eV of that one were tested too, and some lower ones, as where its prefactor is large. Its rate adds the waiting time over any of them that lengthens the wait by a quarter or more in some method. An untested one may still be the slowest. A rate is along that one way, and counts no time in any minimum but the start. A hop's end may fall further. A single hop may be undone, so these aren't the activation energies of diffusion. Climbing-image nudged elastic bands (NEBs) ran towards the likeliest neighbouring minima. A saddle was sought at each hump, and any that converged was relaxed down both sides, until saddles, or NEBs with no hump, joined the two ends, or a few rounds had run. The lowest hops found are given, with each sort of end in turn. Rates are from harmonic transition-state theory with quantum modes and no thermal expansion, times Skodje and Truhlar's tunnelling factor for a parabolic barrier. A prefactor is one saddle's rate divided by exp(−barrier/kT), so it includes the zero-point energy, which the barrier leaves out. Every method's rate has r²SCAN's prefactor, in which any other mode within 15 cm⁻¹ of zero counts as 15. The modes are the whole cell's, at the lower cutoff. Structures and charges are r²SCAN's. In, Ga and Zn count as bonded to O within 2.65, 2.35 and 2.5 Å, and to H within 2.45, 2.2 and 2.25. A bond to O is broken or made if it passes that by 0.15 Å on both sides. Coordinates are in Å from the O, the vacant site, the H or the middle of two H.", "film's_making": "The film is modelled by 6 cubic, periodic and stoichiometric cells of 168 atoms, with no surface and no hydrogen of their own. A learned potential cooled each from a melt, at 10 K/ps from 1,900 to 700 K, at no pressure. 2 more of this film's cells were dropped for beginning to crystallise. r²SCAN relaxed the cells to zero pressure, though a cube keeps a shear stress of about 1 GPa, and aged them: it put a vacancy (neutral, and +2) or a proton at each O, or a hydride beside each metal atom, relaxed, undid that and relaxed again, and kept any form that was over 0.04 eV lower with no O–O or metal–metal bond. A wider search can still find lower ones. A sputtered or ALD film isn't made so, and its structure may differ.", "known_errors": "At 34 sites r²SCAN's search was repeated with twice the effort and another seed. Of their 50 lowest barriers, 37 stayed within 0.05 eV. The rest moved by a median of 24%, and three several-fold, mostly as the defect began in another form. At the full cutoff and with opposite finite differences, 12 hops' r²SCAN prefactors moved by 0.08 of a decade (root mean square; 20%), but the harmonic approximation itself wasn't tested. Converged again in cells eight times as large, in r²SCAN at the lower cutoff, 61 barriers moved by 0.10 eV (root mean square; 12% of their mean), and most where the defect rearranges the film widely. Nine more had saddles whose filled level lay over r²SCAN's conduction edge or within 0.3 eV of it, and at least four of those ionised. Even with their electrons kept at the defect, the nine fell by 25% on average (17% in HSE06 at those structures), and two by over 75%. At the same structures, 31 r²SCAN barriers differed in VASP by 0.05 eV (root mean square; 6%). Against the RPA at the same structures, 36 barriers of defects with H were on average 12% lower in r²SCAN, and 7 to 8% in HSE06 and DD-PBE0, while HISS's scattered by 12%. For 24 of bare vacancies, the root mean square difference was 5% in HSE06 and DD-PBE0, 10% in r²SCAN and 14% in HISS. ", "lab_check": "We found no measurement of single hops in a film, or of H⁻'s, so only H⁺'s long-range diffusion was tested. For H⁺ in crystalline In₂O₃, HSE06's diffusivity at 450 °C was 6 times the measured one, within our bar of 30 times, but its activation energy was 44% (0.21 eV) too high, which misses our bar of 25%. In amorphous InGaZnO₄, HSE06's diffusivity (a geometric mean of eight cells) was off from four measured ones by a factor of 12 (from the logarithms' root mean square), within the bar of 30, being about 12 times too low at 100 °C and 19 times too high at 400. Its activation energy was 54% (0.44 eV) over the slope through those four, which misses the bar of 25%, and the other methods' were 46 to 68% over. The search was widened after the first comparison, in which HSE06 had a factor of 14 and 61%. The four are from one study, by way of a later paper's figure, of films rich in H whose ratio we took to be 1:1:1, and don't lie on one line: deuterium's slope up to 200 °C is 0.89 eV, and H's from 300 °C is 1.29. In crystalline ZnO, where we set no bar as measured slopes disagree, HSE06's diffusivity at 300 °C was about 85 times two measured ones, which traps may lower. Models of films' anneals and transistors' drift that were built on like calculations have missed their tests against measurements.", "cell": {"atoms": "In40 Ga8 Zn24 O96", "side_Å": 12.97, "film's_density_g/cm³": 6.31}, "site": "cell 2, site 113, an O that was chosen at random, apart from its cell's others", "charges": [{"charge": "+1", "start": {"hydrogen_is": "a hydroxyl", "hydrogen": [{"nearest_O_Å": 0.994, "next_O_Å": 1.68, "between_those_O_Å": 2.56, "nearest_O's_metals": "Ga at 1.97 Å (4 O), In at 2.16 Å (5 O), Zn at 2.35 Å (5 O)", "Bader_charge_e": 0.62}]}, "search": "19 relaxations at neighbouring places, 46 NEBs and 58 saddles, after pooling with another search in this cell", "hops": [{"hop": "the proton moves to another O", "saddles_on_the_way": 1, "H_moves_Å": [1.69], "film's_change": {"furthest_move": "O by 0.54 Å", "move_over_0.5_Å": "1 O"}, "saddle": {"its_unstable_mode_moves_most": "H", "hydrogen": [{"nearest_O_Å": 1.192, "next_O_Å": 1.28, "between_those_O_Å": 2.46, "nearest_O's_metals": "Ga at 1.83 Å (4 O), Zn at 2.04 Å (4 O), In at 2.29 Å (6 O)", "Bader_charge_e": 0.63}], "atoms_within_3.5_Å_of_the_moving_H_xyz": "H 0.00 0.00 0.00; O -0.85 -0.81 -0.21; O 0.89 0.84 0.37; Ga 0.11 -2.24 -0.85; Ga 0.99 0.57 2.15; O 1.48 0.10 -2.16; Zn -1.62 -1.30 1.62; In 0.00 2.72 0.02; O -1.90 1.95 -0.06; O -0.75 0.15 2.63; O 1.80 -2.09 -0.08; In -2.65 0.25 -1.14; Ga 2.69 -0.95 -1.23; O -3.20 -0.29 1.11; O -1.54 0.33 -3.12", "imaginary_wavenumber_cm⁻¹": 775}, "end": {"hydrogen_is": "a hydroxyl", "hydrogen": [{"nearest_O_Å": 0.985, "next_O_Å": 2.06, "between_those_O_Å": 3.01, "nearest_O's_metals": "Ga at 1.86 Å (4 O), Zn at 2.10 Å (4 O), In at 2.34 Å (6 O)", "Bader_charge_e": 0.62}]}, "end_over_the_start_eV": {"r²SCAN": 0.37, "HSE06": 0.39, "DD-PBE0": 0.39, "HISS": 0.47, "HSE06, relaxed": 0.38}, "barrier_eV": {"r²SCAN": 0.59, "HSE06": 0.66, "DD-PBE0": 0.66, "HISS": 0.78, "HSE06, relaxed": 0.66}, "barrier's_range_across_methods": {"eV": 0.19, "percent_of_their_mean": 28}, "zero-point_change_eV": -0.12, "rates": {"100 °C": {"prefactor_THz": 140.0, "log10_of_the_rate_per_second": {"r²SCAN": 6.1, "HSE06": 5.3, "DD-PBE0": 5.2, "HISS": 3.6, "HSE06, relaxed": 5.3}, "range_in_decades": 2.6, "H's_rate_over_D's": 3.9}, "250 °C": {"prefactor_THz": 45.0, "log10_of_the_rate_per_second": {"r²SCAN": 7.9, "HSE06": 7.3, "DD-PBE0": 7.2, "HISS": 6.1, "HSE06, relaxed": 7.3}, "range_in_decades": 1.8, "H's_rate_over_D's": 2.6}, "400 °C": {"prefactor_THz": 25.0, "log10_of_the_rate_per_second": {"r²SCAN": 9.0, "HSE06": 8.5, "DD-PBE0": 8.4, "HISS": 7.5, "HSE06, relaxed": 8.5}, "range_in_decades": 1.4, "H's_rate_over_D's": 2.1}}}, {"hop": "the proton moves to another O", "saddles_on_the_way": 1, "H_moves_Å": [2.26], "film's_change": {"furthest_move": "Zn by 0.54 Å", "move_over_0.5_Å": "1 Zn", "bonds_broken": "1 Zn–O", "bonds_made": "1 In–O"}, "saddle": {"its_unstable_mode_moves_most": "H", "hydrogen": [{"nearest_O_Å": 1.243, "next_O_Å": 1.3, "between_those_O_Å": 2.49, "nearest_O's_metals": "Ga at 2.01 Å (4 O), In at 2.12 Å (5 O), Zn at 2.16 Å (5 O)", "Bader_charge_e": 0.6}], "atoms_within_3.5_Å_of_the_moving_H_xyz": "H 0.00 0.00 0.00; O 1.22 -0.20 0.13; O -1.16 0.03 -0.58; Zn 0.37 -1.25 -1.56; In 2.27 1.59 -0.29; O 0.23 -2.77 -0.30; O -1.29 -1.67 2.07; In -2.63 -0.22 1.40; Ga 0.05 -2.67 1.50; Ga 2.56 -1.26 1.19; O 0.79 2.96 0.61; O 1.40 0.66 2.78; Zn -2.58 -1.05 -1.77; O -1.73 1.41 2.45; In -2.41 1.87 -1.38; In 0.12 2.30 2.47; O 1.46 2.38 -1.98", "imaginary_wavenumber_cm⁻¹": 1374}, "end": {"hydrogen_is": "a hydroxyl", "hydrogen": [{"nearest_O_Å": 0.978, "next_O_Å": 2.05, "between_those_O_Å": 3.0, "nearest_O's_metals": "Zn at 2.11 Å (4 O), In at 2.30 Å (6 O), In at 2.33 Å (6 O)", "Bader_charge_e": 0.6}]}, "end_over_the_start_eV": {"r²SCAN": 0.45, "HSE06": 0.44, "DD-PBE0": 0.44, "HISS": 0.45, "HSE06, relaxed": 0.45}, "barrier_eV": {"r²SCAN": 1.02, "HSE06": 1.09, "DD-PBE0": 1.1, "HISS": 1.22, "HSE06, relaxed": 1.09}, "barrier's_range_across_methods": {"eV": 0.19, "percent_of_their_mean": 17}, "zero-point_change_eV": -0.16, "rates": {"100 °C": {"prefactor_THz": 7800.0, "log10_of_the_rate_per_second": {"r²SCAN": 2.1, "HSE06": 1.2, "DD-PBE0": 1.1, "HISS": -0.5, "HSE06, relaxed": 1.2}, "range_in_decades": 2.6, "H's_rate_over_D's": 9.2}, "250 °C": {"prefactor_THz": 1000.0, "log10_of_the_rate_per_second": {"r²SCAN": 5.2, "HSE06": 4.5, "DD-PBE0": 4.4, "HISS": 3.3, "HSE06, relaxed": 4.5}, "range_in_decades": 1.9, "H's_rate_over_D's": 3.8}, "400 °C": {"prefactor_THz": 430.0, "log10_of_the_rate_per_second": {"r²SCAN": 7.0, "HSE06": 6.5, "DD-PBE0": 6.4, "HISS": 5.5, "HSE06, relaxed": 6.5}, "range_in_decades": 1.4, "H's_rate_over_D's": 2.7}}}, {"hop": "the proton moves to another O", "saddles_on_the_way": 2, "at_the_highest": "a rearrangement on the way", "H_moves_Å": [1.54], "film's_change": {"furthest_move": "In by 1.96 Å", "move_over_0.5_Å": "1 In and 2 O", "bonds_broken": "2 In–O", "bonds_made": "4 In–O and 1 Zn–O"}, "saddle": {"its_unstable_mode_moves_most": "In", "hydrogen": [{"nearest_O_Å": 1.016, "next_O_Å": 1.58, "between_those_O_Å": 2.57, "nearest_O's_metals": "Ga at 1.81 Å (4 O), In at 2.07 Å (4 O)", "Bader_charge_e": 0.63}], "moving_O's_metals": "Zn at 2.03 Å (4 O), Zn at 2.04 Å (4 O), In at 2.26 Å (6 O), In at 2.32 Å (6 O)", "atoms_within_3.5_Å_of_the_moving_O_xyz": "O 0.00 0.00 0.00; Zn 1.71 -0.96 -0.53; Zn -1.22 -1.09 -1.21; In -1.09 1.81 -0.79; In -1.28 -0.24 1.91; O -2.33 1.15 0.80; O 2.85 0.03 0.95; O 0.07 -2.17 -2.11; O -1.90 0.44 -2.37; In 1.61 1.45 2.20; O 1.52 -2.68 0.39; O 0.40 -1.38 2.78; O -0.29 1.77 2.90; O 0.23 2.68 -2.23", "imaginary_wavenumber_cm⁻¹": 57}, "end": {"hydrogen_is": "a hydroxyl", "hydrogen": [{"nearest_O_Å": 0.99, "next_O_Å": 1.81, "between_those_O_Å": 2.8, "nearest_O's_metals": "Ga at 1.83 Å (4 O), In at 2.22 Å (6 O), Zn at 2.35 Å (5 O)", "Bader_charge_e": 0.6}]}, "end_over_the_start_eV": {"r²SCAN": 0.59, "HSE06": 0.77, "DD-PBE0": 0.77, "HISS": 0.97, "HSE06, relaxed": 0.77}, "barrier_eV": {"r²SCAN": 1.13, "HSE06": 1.32, "DD-PBE0": 1.33, "HISS": 1.55, "HSE06, relaxed": 1.33}, "barrier's_range_across_methods": {"eV": 0.42, "percent_of_their_mean": 31}, "zero-point_change_eV": -0.07, "other_saddles_that_slow_it": [{"over_r²SCAN's_highest_eV": {"r²SCAN": -0.01, "HSE06": -0.06, "DD-PBE0": -0.06, "HISS": -0.09}, "imaginary_wavenumber_cm⁻¹": 38, "zero-point_change_eV": -0.05, "prefactor_THz": {"100 °C": 15.0, "250 °C": 11.0, "400 °C": 9.0}}], "rates": {"100 °C": {"prefactor_THz": 14.0, "log10_of_the_rate_per_second": {"r²SCAN": -2.4, "HSE06": -4.7, "DD-PBE0": -4.9, "HISS": -7.8, "HSE06, relaxed": -4.9}, "range_in_decades": 5.4, "H's_rate_over_D's": 1.1}, "250 °C": {"prefactor_THz": 9.7, "log10_of_the_rate_per_second": {"r²SCAN": 1.8, "HSE06": 0.2, "DD-PBE0": 0.1, "HISS": -2.0, "HSE06, relaxed": 0.1}, "range_in_decades": 3.8, "H's_rate_over_D's": 1.1}, "400 °C": {"prefactor_THz": 8.2, "log10_of_the_rate_per_second": {"r²SCAN": 4.2, "HSE06": 2.9, "DD-PBE0": 2.8, "HISS": 1.2, "HSE06, relaxed": 2.8}, "range_in_decades": 2.9, "H's_rate_over_D's": 1.1}}, "notes": ["Its rates, and H's over D's (in r²SCAN), count the other saddle given too, while the barrier and the prefactor beside them are those of r²SCAN's highest alone. A height over it is from single points at both saddles, as the search left them, with spin tested only at a narrow gap. Relaxed HSE06 takes HSE06's."]}]}, {"charge": "−1", "start": {"hydrogen_is": "H on metal", "hydrogen": [{"nearest_O_Å": 2.594, "its_metals": "Zn at 1.65 Å (3 O), In at 1.84 Å (4 O)", "Bader_charge_e": -0.41}]}, "search": "40 relaxations at neighbouring places, 18 NEBs and 24 saddles", "ionising": "It can give electrons to the conduction band, as it becomes a hydroxyl. In r²SCAN the lowest such way found has its top 0.97 eV over the start. That is only an upper bound, and has no rate, since the band lies well over its true edge at this k-point.", "hops": [{"hop": "H moves among the metals", "saddles_on_the_way": 3, "at_the_highest": "a rearrangement on the way", "H_moves_Å": [2.37], "film's_change": {"furthest_move": "O by 2.19 Å", "move_over_0.5_Å": "3 O and 3 Zn", "bonds_broken": "1 In–O and 4 Zn–O", "bonds_made": "4 In–O and 2 Zn–O"}, "saddle": {"its_unstable_mode_moves_most": "O", "hydrogen": [{"nearest_O_Å": 2.313, "its_metals": "Zn at 1.57 Å (3 O), Zn at 1.85 Å (4 O)", "Bader_charge_e": -0.4}], "moving_O's_metals": "Zn at 1.98 Å (3 O), Zn at 2.15 Å (4 O), Zn at 2.30 Å (5 O), In at 2.44 Å (5 O)", "atoms_within_3.5_Å_of_the_moving_O_xyz": "O 0.00 0.00 0.00; Zn -1.47 0.57 1.20; Zn 1.18 0.34 1.77; Zn 2.06 -0.45 -0.91; In -1.74 -1.38 -1.00; H -1.93 -0.78 1.87; O 1.80 1.41 -1.65; In 0.08 0.73 -2.73; O 2.73 -0.59 0.92; Zn -0.81 -2.24 2.01; O 1.11 -1.22 -2.65; O -1.75 -0.13 -2.62; O 0.68 -1.22 2.87; In 0.98 3.07 -0.53; O -2.74 1.80 0.29; O -0.82 1.76 2.73; O -0.55 2.66 -2.01; O -1.75 -3.00 0.25", "imaginary_wavenumber_cm⁻¹": 58}, "end": {"hydrogen_is": "H on metal", "hydrogen": [{"nearest_O_Å": 2.497, "its_metals": "Zn at 1.65 Å (3 O), Zn at 1.81 Å (4 O), In at 2.12 Å (4 O)", "Bader_charge_e": -0.47}]}, "end_over_the_start_eV": {"r²SCAN": -0.25, "HSE06": -0.23, "DD-PBE0": -0.23, "HISS": -0.27, "HSE06, relaxed": -0.22}, "barrier_eV": {"r²SCAN": 0.63, "HSE06": 0.74, "DD-PBE0": 0.74, "HISS": 0.87, "HSE06, relaxed": 0.75}, "barrier's_range_across_methods": {"eV": 0.24, "percent_of_their_mean": 32}, "zero-point_change_eV": -0.07, "rates": {"100 °C": {"prefactor_THz": 78.0, "log10_of_the_rate_per_second": {"r²SCAN": 5.3, "HSE06": 3.9, "DD-PBE0": 3.8, "HISS": 2.1, "HSE06, relaxed": 3.8}, "range_in_decades": 3.3, "H's_rate_over_D's": 1.1}, "250 °C": {"prefactor_THz": 61.0, "log10_of_the_rate_per_second": {"r²SCAN": 7.7, "HSE06": 6.7, "DD-PBE0": 6.6, "HISS": 5.4, "HSE06, relaxed": 6.6}, "range_in_decades": 2.3, "H's_rate_over_D's": 1.0}, "400 °C": {"prefactor_THz": 56.0, "log10_of_the_rate_per_second": {"r²SCAN": 9.0, "HSE06": 8.2, "DD-PBE0": 8.2, "HISS": 7.2, "HSE06, relaxed": 8.1}, "range_in_decades": 1.8, "H's_rate_over_D's": 1.0}}}, {"hop": "from H on metal to a hydroxyl", "saddles_on_the_way": 1, "H_moves_Å": [1.82], "film's_change": {"furthest_move": "O by 0.47 Å"}, "saddle": {"its_unstable_mode_moves_most": "H", "hydrogen": [{"nearest_O_Å": 1.461, "its_metals": "Zn at 1.77 Å (3 O), In at 1.96 Å (4 O)", "Bader_charge_e": -0.09}], "atoms_within_3.5_Å_of_the_moving_H_xyz": "H 0.00 0.00 0.00; O 1.01 1.01 -0.29; Zn -1.03 -0.75 -1.22; In -1.18 -0.10 1.57; Zn 2.34 -0.41 -0.80; O -1.86 1.70 0.67; In -0.65 2.34 -0.96; O 0.83 -0.65 2.47; O 0.41 -1.60 -2.19; O 1.99 -2.10 0.18; In 1.76 1.50 1.79; O -1.54 0.89 -2.43; Zn 0.58 -3.07 -0.89; O -2.89 -1.41 -1.16; Ga 1.85 -2.10 2.00", "imaginary_wavenumber_cm⁻¹": 1139}, "end": {"hydrogen_is": "a hydroxyl", "hydrogen": [{"nearest_O_Å": 0.99, "next_O_Å": 2.75, "between_those_O_Å": 3.22, "nearest_O's_metals": "Zn at 2.07 Å (4 O), In at 2.35 Å (6 O), In at 2.42 Å (6 O)", "Bader_charge_e": 0.46}], "trapped_electrons": {"of_the_highest_filled_level": "In with 4 O has 15% (and gains 0.55 e), Zn with 3 O has 11% (and gains 0.29 e)", "closest_of_those_metals": "In–Zn at 2.82 Å, against 3.23 in the perfect film"}}, "end_over_the_start_eV": {"r²SCAN": 0.1, "HSE06": 0.09, "DD-PBE0": 0.14, "HISS": 0.38, "HSE06, relaxed": 0.07}, "barrier_eV": {"r²SCAN": 0.74, "HSE06": 0.8, "DD-PBE0": 0.82, "HISS": 1.02, "HSE06, relaxed": 0.81}, "barrier's_range_across_methods": {"eV": 0.28, "percent_of_their_mean": 33}, "zero-point_change_eV": -0.08, "rates": {"100 °C": {"prefactor_THz": 62.0, "log10_of_the_rate_per_second": {"HSE06": 3.0, "DD-PBE0": 2.7, "HISS": 0.0, "HSE06, relaxed": 2.9}, "range_in_decades": 2.9, "H's_rate_over_D's": 3.4}, "250 °C": {"prefactor_THz": 23.0, "log10_of_the_rate_per_second": {"HSE06": 5.6, "DD-PBE0": 5.5, "HISS": 3.6, "HSE06, relaxed": 5.6}, "range_in_decades": 2.1, "H's_rate_over_D's": 2.1}, "400 °C": {"prefactor_THz": 15.0, "log10_of_the_rate_per_second": {"HSE06": 7.2, "DD-PBE0": 7.0, "HISS": 5.6, "HSE06, relaxed": 7.2}, "range_in_decades": 1.6, "H's_rate_over_D's": 1.8}}, "notes": ["At the saddle, in r²SCAN, the highest filled level lies over the conduction edge or within 0.3 eV of it, so in a larger cell the band may take its electrons.", "At the end, in r²SCAN, HSE06, HISS and relaxed HSE06, the highest filled level lies over the conduction edge or within 0.3 eV of it, so in a larger cell the band may take its electrons."]}]}], "note_on_the_runs": "A run of rough relaxations has up to four, with the time of all and the steps of the longest.", "run_times": ["rough r²SCAN relaxations of a search, in our DFT code, 6 runs (169 atoms): 358 to 747 s each on 4 vCPUs (AMD EPYC, Intel Xeon).", "rough r²SCAN bands, with their saddles and descents, in our DFT code, 64 runs (169 atoms): 91 to 4,895 s each on 8 vCPUs (AMD EPYC, Intel Xeon).", "a rough r²SCAN saddle and its descents, in our DFT code (169 atoms): 652 s on 4 vCPUs (Intel Xeon).", "r²SCAN saddle search and single point, in our DFT code, 6 runs (169 atoms): 318 to 501 s each on 8 vCPUs (AMD EPYC, AMD EPYC 9755, Intel Xeon).", "single points in HSE06, DD-PBE0, HISS, with the search for lower states, in our DFT code, 6 runs (169 atoms): 39 to 63 s each on one H100.", "HSE06 saddle search and single point, in our DFT code, 3 runs (169 atoms): 30 to 37 s each on one H100.", "r²SCAN relaxation and single point, in our DFT code, 5 runs (169 atoms): 274 to 564 s each on 8 vCPUs (AMD EPYC, Intel Xeon).", "HSE06 relaxation and single point, in our DFT code, 3 runs (169 atoms): 25 to 33 s each on one H100.", "the whole cell's rough r²SCAN force constants, by finite differences, in our DFT code, 5 runs (169 atoms): 189 to 235 s each on one H100.", "rough r²SCAN relaxations of a search, in our DFT code, 10 runs (169 atoms): 439 to 535 s each on 8 vCPUs (AMD EPYC).", "single points in HSE06, DD-PBE0, HISS, with the search for lower states, in our DFT code, 4 runs (169 atoms): 41 to 110 s each on one H200.", "HSE06 saddle search and single point, in our DFT code, 2 runs (169 atoms): 38 to 41 s each on one H200.", "HSE06 relaxation and single point, in our DFT code, 2 runs (169 atoms): 33 to 35 s each on one H200.", "the whole cell's rough r²SCAN force constants, by finite differences, in our DFT code, 3 runs (169 atoms): 177 to 217 s each on one H200.", "single points in r²SCAN, HSE06, DD-PBE0, HISS, with the search for lower states, in our DFT code, 2 runs (169 atoms): 41 to 66 s each on one H100."]}